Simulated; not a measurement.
{"property": "capture of carriers at a defect's level", "host": "monoclinic HfO₂", "formula": "HfO2", "space_group": "P2_1/c", "defect": "Cr on a site of Hf", "symbol": "Cr_Hf", "level": "(-1/-2)", "series": ["Capture at the levels of Cr_Hf in monoclinic HfO₂", "Capture at the (-1/-2) level of Cr_Hf in monoclinic HfO₂, alone and with a neighbouring defect", "Capture at the (-1/-2) level of defects on a site of Hf in monoclinic HfO₂", "Capture at the (-1/-2) level of Cr on a cation's site, in several hosts"], "method": "Every value is calculated by DFT, and not measured, in our plane-wave PAW DFT code. Each is under its method's name: the screened hybrid HSE06; DD-r²SCAN, which is r²SCAN with a share of 1/ε∞ = 0.22 of unscreened exact exchange; the middle-range hybrid HISS; or plain r²SCAN, whose gap is too narrow. The cell has 144 sites, on r²SCAN's lattice, with one mean-value k-point and smooth cutoffs centred on 510 eV (HSE06 and HISS) and 540 eV (DD-r²SCAN and r²SCAN). Each charge's start came from a search of many sites, shapes and spins in r²SCAN and HSE06. HSE06 relaxed those starts. To find two states that a downhill path joins, one charge's structure is then given the other charge and relaxed. Each method relaxed both states at those spins, and followed each along the line through the minima, with closed shells kept unpolarised. Lower electronic states were searched for at both minima's structures, and not at the other points. The points take a looser SCF tolerance than the default, which moved a test's energy by under 0.2 meV. Where the carrier leaves its orbital on the defect, the difference of the two curves is extended as a straight line. Levels have Kumagai and Oba's correction (Phys. Rev. B 89, 195205), and count from that method's own band edges. The ions beyond the cell are added, as a second vibration that a point charge displaces, to the relaxation energies, Huang–Rhys factors, light, barriers and cross-sections. Cross-sections follow Alkauskas, Yan and Van de Walle (Phys. Rev. B 90, 075202), on each method's anharmonic curves. All take HSE06's electron–phonon coupling with the bands within 26 meV of the edge, uncorrected for the cell's charge, and a point charge's Sommerfeld factor at HSE06's harmonic mean mass. That analysis is by our own code. There is no spin–orbit coupling, dispersion term, vibrational entropy or narrowing of the gap by vibrations.", "lab_check": {"result": "This kind missed most of the marks that were set before it was compared with measurements. Only its levels passed. The figures are HSE06's, mostly for Si, Ge and GaN, and no gate oxide or silicon nitride was checked.", "levels": "Passed in HSE06 and DD-r²SCAN, and missed in the other two. 55 of 57 were found, and missed by 0.13 eV on average (10% of the gap), and by up to 0.67. DD-r²SCAN's missed by 0.13, HISS's by 0.18 and r²SCAN's by 0.28. Differences within a host missed by 0.14 eV, which is 90% of their mean size, though those over 0.2 eV had the right sign in 93% of pairs. The only three in oxides (Ga₂O₃ and ZnO) were all about 0.4 eV too shallow (34 to 71% of their depth). HSE06's gaps of GaN and AlN are 8% too narrow, and the other hybrids' 5 to 16% too wide. Oxides' gaps may be further off.", "relaxation_energies": "Missed. 20 were too large by 0.17 eV on average (53% of the measured mean), as an offset and not a factor, and the other hybrids' were larger still. In GaN about 0.07 eV of that comes from how the measured ones are defined. Changes within a host were good to 28%, and those over 0.1 eV had the right sign in 96% of pairs. Ten phonon energies were 37% too low, largely as they leave out the ions beyond the cell.", "light": "Missed. All 16 energies were too low, by 0.45 eV on average (17%; DD-r²SCAN's missed by 12% and HISS's by 11%) and by up to 1.3 in ZnO, though changes over 0.2 eV within a host all had the right sign. Ten widths in GaN were within 11% on average, but their order was unreliable.", "cross_sections": "Missed badly. 30 of 44 got a value. The 16 that release under three times their relaxation energy were off by a median factor of 10, and by up to 10⁵. The other 14 were off by a median factor of about 6,000, and by up to 10¹⁰ or more, nearly all too low, as were all 7 at attractive centres.", "barriers": "Missed. The cross-sections' own had a value for only 11, which missed by 0.02 eV on average, or as much as their size. Of the 16 classical barriers on the curves, 8 were under 0.1 eV, and the rest were 0.12 to 2.3 eV. So a high barrier or a small cross-section here doesn't show that the real capture is slow."}, "known_error": "A random sample, of 69 levels of 25 defects, was repeated in HSE06 in a cell about twice as large, at one k-point. In gaps over 2 eV the levels moved by 0.3% of the gap on average, the relaxation energies by 1.5% of their mean and the barriers by 5% of theirs. In narrower gaps those were 1.3%, 7% and 27%, the last mostly in a few cases. Cross-sections typically moved under twofold, but at worst by over 10⁵ (in Ge). By the later, fuller set of those repeats, about one in nine distances between the minima, and one in seven Huang–Rhys factors, moved by 10% or more. Searching 26 crossings in all coordinates changed their barriers by about 20% of their mean, and lowered 5 by over 0.1 eV. In a small cell, VASP's HSE06 repeated 172 sums of the two relaxation energies to 0.3% of their mean in the wider gaps, and to 0.5% in the narrower. In one more it ended in another electronic state, and was 55% higher. A barrier that rests on an extended curve is rough. Searching 47 defects again, with three times the random moves, found a state that was over 0.1 eV lower at 5 of their 154 stable charges (3%), all in oxides.", "definitions": "Q is the mass-weighted distance along the straight line from the higher charge's minimum (x = 0) to the lower's (x = 1). A charge's relaxation energy is its energy at the other's structure above its own minimum. Its phonon energy is from the cell's curvature along Q about that minimum, and its Huang–Rhys factor counts the phonons in its relaxation. A barrier on the curves is the least classical energy at which the two states meet, with the carrier at its band's edge. Tunnelling or a crossing off the line can make a real activation energy far lower, and a repulsive centre's field adds to it. Marcus's is (released − λ)²/4λ, for the mean relaxation energy λ, where the two are within twofold. A capture is inverted if it releases more than the final charge's relaxation energy. Light's energies are vertical ones, between the level and that band's edge. They're given where they lie in the gap and both charges keep the carrier on the defect, and don't show that it glows. A width is at half height, for a Gaussian. It takes one vibration along the line for all those in the cell, and so is narrower than they would give wherever soft and stiff ones both take part. A cross-section is for direct capture by many phonons alone, into one final structure, and is the coefficient over √(3kT/m), with the density-of-states mass. It leaves out capture through excited or hydrogen-like states, other vibrations, Auger capture and light, so a real one can be far larger. The carrier is taken to be in its band, though many oxides trap holes by themselves. A host's atom between the sites, with an empty site beside it, has sometimes just swung aside by about 1 Å, with its bonds whole. A small v is a vacancy.", "notes_with_values_in_HSE06_unless_they_name_another_method": ["In this host HSE06 traps a hole with no defect, about 0.11 eV from its band's edge. So a defect binds one only by as much as its level is deeper than that.", "Some of these results are doubtful; see the notes after them."], "band_gap_eV": {"HSE06": 5.72, "DD-r²SCAN": 6.58, "HISS": 6.58, "r²SCAN": 4.59}, "level_above_valence_band_eV": {"HSE06": 4.56, "DD-r²SCAN": 5.04, "HISS": 4.99, "r²SCAN": 4.09}, "distance_between_the_minima_u½Å": {"HSE06": 6.12, "DD-r²SCAN": 5.92, "HISS": 5.8, "r²SCAN": 6.14}, "longest_move_of_an_atom_Å": {"HSE06": 0.65, "DD-r²SCAN": 0.62, "HISS": 0.61, "r²SCAN": 0.66}, "part_of_each_relaxation_energy_from_ions_beyond_the_cell_eV": 0.28, "states": [{"charge": -1, "net_spin_μB": 3, "structure_in_HSE06": "One Cr lies on a 7-fold site of Hf, with 6 O at 1.92 to 2.22 Å.", "relaxation_energy_eV": {"HSE06": 2.12, "DD-r²SCAN": 2.17, "HISS": 2.18, "r²SCAN": 2.06}, "phonon_energy_meV": {"HSE06": 34, "DD-r²SCAN": 34, "HISS": 35, "r²SCAN": 33}, "Huang_Rhys_factor": {"HSE06": 58.0, "DD-r²SCAN": 59.0, "HISS": 58.0, "r²SCAN": 57.0}}, {"charge": -2, "net_spin_μB": 4, "structure_in_HSE06": "One Cr lies 0.47 Å from a 7-fold site of Hf, with 4 O at 1.98 to 2.13 Å.", "relaxation_energy_eV": {"HSE06": 1.34, "DD-r²SCAN": 1.4, "HISS": 1.53, "r²SCAN": 0.92}, "phonon_energy_meV": {"HSE06": 21, "DD-r²SCAN": 21, "HISS": 22, "r²SCAN": 21}, "Huang_Rhys_factor": {"HSE06": 54.0, "DD-r²SCAN": 56.0, "HISS": 61.0, "r²SCAN": 34.0}}], "electron_capture": {"reaction": "Cr_Hf(-1) + e⁻ → Cr_Hf(-2)", "centre": "repulsive", "energy_released_eV": {"HSE06": 1.16, "DD-r²SCAN": 1.54, "HISS": 1.58, "r²SCAN": 0.49}, "barrier_rests_on_an_extended_curve_in": "DD-r²SCAN and r²SCAN", "barrier_on_the_curves_eV": {"HSE06": 0.01, "DD-r²SCAN": 0.01, "HISS": 0.0}, "Marcus's_barrier_eV": {"HSE06": 0.05, "DD-r²SCAN": 0.01, "HISS": 0.01}, "emitted_light_eV": {"DD-r²SCAN": 0.14, "HISS": 0.05}, "absorbed_light_that_frees_the_carrier_eV": {"HSE06": 3.28, "DD-r²SCAN": 3.72, "HISS": 3.76, "r²SCAN": 2.55}, "doubts_on_the_cross_section": "The coupling along the line is very weak, as it is where symmetry forbids it, so other vibrations, or a band just past the edge, may carry the capture.", "direct_multiphonon_cross_section_at_300_K_cm²": {"HSE06": 9.4e-18, "DD-r²SCAN": 9.7e-18, "HISS": 1.1e-17, "r²SCAN": 5.9e-20}, "its_range_among_the_hybrids_in_decades": 0.1, "in_HSE06": {"coupling_eV_per_u½Å": 0.0036, "coupling_taken_at": "Cr_Hf(-2)", "Sommerfeld_factor_at_300_K": 0.009, "coefficient_at_300_K_cm³_per_s": 8.8e-11, "cross_section_cm²": {"150 K": 2.5e-18, "450 K": 1.6e-17}, "its_activation_energy_near_300_K_eV": 0.04}}, "hole_capture": {"reaction": "Cr_Hf(-2) + h⁺ → Cr_Hf(-1)", "centre": "attractive", "energy_released_eV": {"HSE06": 4.56, "DD-r²SCAN": 5.04, "HISS": 4.99, "r²SCAN": 4.09}, "barrier_rests_on_an_extended_curve_in": "HSE06 and r²SCAN", "barrier_on_the_curves_eV": {"DD-r²SCAN": "not found, as too few points count", "HISS": "not found, as too few points count"}, "Marcus's_barrier_eV": {"HSE06": 1.15, "DD-r²SCAN": 1.48, "HISS": 1.33}, "emitted_light_eV": {"HSE06": 2.44, "DD-r²SCAN": 2.86, "HISS": 2.81, "r²SCAN": 2.03}, "its_width_at_0_K_eV": {"HSE06": 0.47, "DD-r²SCAN": 0.48, "HISS": 0.48, "r²SCAN": 0.46}, "absorbed_light_that_frees_the_carrier_eV": {"DD-r²SCAN": 6.44, "HISS": 6.52}, "doubts_on_the_cross_section": "An attractive centre often captures much faster through its hydrogen-like states.", "direct_multiphonon_cross_section_at_300_K_cm²": {"HSE06": "under 1e-24", "r²SCAN": 2.4e-23}, "in_HSE06": {"coupling_eV_per_u½Å": 0.029, "coupling_taken_at": "Cr_Hf(-1)", "Sommerfeld_factor_at_300_K": 30.0}}, "agreement_between_methods": {"the_level_lies": {"in the gap's upper half": "HSE06, DD-r²SCAN, HISS and r²SCAN"}, "the_lower_barrier_on_the_curves_is": {"the electron's": "HSE06 and r²SCAN"}, "the_electron's_capture_is": {"not inverted": "HSE06 and r²SCAN", "inverted": "DD-r²SCAN and HISS"}, "the_hole's_capture_is": {"inverted": "HSE06, DD-r²SCAN, HISS and r²SCAN"}, "range_of_λ_among_the_hybrids_as_percent_of_its_mean": 7}, "atoms_in_HSE06": {"orbital_that_takes_the_carrier": "By Löwdin's projections at x = 0.5 and one k-point, which can make like atoms differ, it has 73% on Cr1 (mostly d) and 6% on O2 (mostly p), and 1% on the half of the atoms that is furthest from the defect.", "bonds_and_near_distances_that_change_most_Å_from_-1_to_-2": ["O2–Cr1 1.937 → 2.605", "O5–Cr1 2.141 → 2.762", "O4–Cr1 2.084 → 2.703", "O7–Cr1 2.741 → 2.127", "O6–Cr1 2.215 → 2.044", "Hf1–O6 2.260 → 2.155"], "columns": "atom | place at x = 0, in Å from the defect's middle | move to x = 1, in Å | moments at x = 0 and 1, in μB | Bader charges likewise", "nearest_atoms": ["Cr1 | 0.00 0.00 0.00 | 0.09 0.03 -0.64 | 2.80 3.61 | 1.94 1.51", "O1 | 1.63 -1.01 0.09 | 0.04 0.03 -0.05 | 0.04 0.04 | -1.31 -1.35", "O2 | 0.66 0.73 1.67 | -0.02 0.04 0.13 | 0.02 0.03 | -1.30 -1.32", "O3 | 1.00 1.51 -0.92 | 0.09 0.20 -0.01 | 0.02 0.05 | -1.34 -1.34", "O4 | -1.13 -1.45 0.98 | -0.16 -0.13 0.05 | 0.01 0.02 | -1.38 -1.38", "O5 | -1.64 1.17 0.73 | -0.20 0.13 0.15 | 0.01 0.02 | -1.39 -1.39", "O6 | -0.75 -1.31 -1.62 | -0.05 -0.17 -0.07 | 0.01 0.04 | -1.39 -1.40", "O7 | -1.38 1.26 -2.00 | 0.13 -0.13 0.13 | 0.01 0.03 | -1.38 -1.41", "Hf1 | 0.32 -2.90 -2.82 | -0.01 -0.04 -0.01 | 0.00 0.01 | 2.77 2.77"]}, "curves_in_HSE06": {"columns": "x | Q in u½Å | the cell's energy in eV above its own minimum, of Cr_Hf(-1) | of Cr_Hf(-2). Brackets mark a point that the curve leaves out, as one charge's electrons are changing their state there or before it, and a dash one that wasn't obtained.", "points": ["-0.57 | -3.49 | 2.630 | –", "-0.44 | -2.70 | 1.432 | –", "-0.31 | -1.89 | 0.631 | –", "-0.19 | -1.15 | 0.213 | (1.623)", "0.00 | 0.00 | 0.000 | 1.060", "0.17 | 1.02 | 0.119 | 0.729", "0.33 | 2.04 | 0.400 | 0.503", "0.50 | 3.06 | 0.747 | 0.325", "0.67 | 4.08 | 1.104 | 0.169", "0.83 | 5.10 | 1.460 | 0.048", "1.00 | 6.12 | 1.840 | 0.000", "1.29 | 7.91 | 2.669 | 0.201", "1.49 | 9.14 | (3.372) | 0.630", "1.71 | 10.46 | – | 1.419", "1.93 | 11.82 | – | 2.603"]}, "host_crystal": {"primitive_cell_Å": ["5.1136 0.0000 -0.0068", "0.0000 5.1816 0.0000", "-0.8647 0.0000 5.2237"], "supercell_matrix": [[-1, 2, -1], [1, 2, 1], [2, -1, -1]], "nearest_image_Å": 12.4, "means_over_directions_in_r²SCAN": {"optical_permittivity": 4.55, "static_permittivity": 17.6, "mean_longitudinal_optical_phonon_meV": 83}, "masses_of_one_band_and_valley_in_HSE06": {"electron": {"density_of_states": 1.6, "harmonic_mean": 1.3}, "hole": {"density_of_states": 3.1, "harmonic_mean": 2.7}}}, "notes_on_the_results": {"notes_with_values_in_HSE06_unless_they_name_another_method": ["In HSE06, DD-r²SCAN, HISS and r²SCAN an atom moves by over 0.6 Å, so one straight vibration describes the change only roughly.", "In r²SCAN the relaxation energy of Cr_Hf(-2) is from a calculated point that the curves leave out, where the carrier has partly spread. The extended curve passes above it, at 1.12 eV, since the spreading lowers that point and the extension can overshoot, so the electron's barrier is rough."]}, "run_times": ["HSE06 relaxation and search for lower electronic states in our DFT code, 3 runs (144 atoms): 33 to 39 s each on one H200.", "HSE06 in our DFT code: both charges' relaxations, the points of both curves, and the searches for lower electronic states (144 atoms): 349 s on one H200.", "HSE06 relaxation of the perfect supercell, and band edges in the primitive cell, in our DFT code (144 atoms): 19 s on one H200.", "HSE06 electron–phonon couplings with the band edges in our DFT code (144 atoms): 219 s on one H100.", "DD-r²SCAN in our DFT code: both charges' relaxations, the points of both curves, and the searches for lower electronic states (144 atoms): 445 s on one H200.", "DD-r²SCAN relaxation of the perfect supercell, and band edges in the primitive cell, in our DFT code (144 atoms): 17 s on one H200.", "HISS in our DFT code: both charges' relaxations, the points of both curves, and the searches for lower electronic states (144 atoms): 427 s on one H200.", "HISS relaxation of the perfect supercell, and band edges in the primitive cell, in our DFT code (144 atoms): 49 s on one H200.", "r²SCAN in our DFT code: both charges' relaxations, the points of both curves, and the searches for lower electronic states (144 atoms): 1,583 s on 32 vCPUs (AMD EPYC).", "r²SCAN relaxation of the perfect supercell, and band edges in the primitive cell, in our DFT code (144 atoms): 20 s on 32 vCPUs (AMD EPYC)."]}